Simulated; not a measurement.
{"formula": "CaCuScSe3", "space_group": "P2_1/m", "property": "infrared spectrum", "method": {"name": "r²SCAN, from the harmonic vibrations at Γ and the Born charges", "program": "dft", "known_error": "In our tests of r²SCAN on 200 measured infrared and Raman lines of 41 crystals, half of the frequencies were within 1.6% and nine in ten within 7%, soft ones worst, but no intensity was compared with a measurement."}, "notes": ["By symmetry, the optical modes are 12Ag + 6Bg, seen in Raman spectra alone; and 5Au + 10Bu, seen in infrared spectra alone.", "Only a few kinds of bond are examined in naming a mode's motion, so it may also stretch others.", "The lines are at their harmonic, transverse frequencies. Stability away from Γ wasn't calculated. Intensities are areas, averaged over directions and for a mole of the formula as it's written. A relative one has the largest as 100, and is null where symmetry forbids the line. Brackets give the direction of the field that is absorbed. Only the main shares of the kinetic energy are given.", "The remaining notes are on the crystal's structure and ground state.", "r²SCAN puts Cu's and Ag's filled d levels too high, so such a compound's gap is typically 0.6 to 1.1 eV too narrow, and can close."], "values": {"infrared_active_lines": 15, "strongest_line_cm-1": 187, "its_intensity_km_per_mol": 849, "total_intensity_km_per_mol": 2290, "highest_polar_longitudinal_frequency_cm-1": 289, "lines": [{"frequency_cm-1": 61, "symmetry": "Bu (⊥ b)", "relative_intensity": 0, "raman_active": false, "kinetic_energy": "Se 52%, Cu 33%"}, {"frequency_cm-1": 66, "symmetry": "Au (∥ b)", "relative_intensity": 0, "raman_active": false, "kinetic_energy": "Cu 49%, Se 41%"}, {"frequency_cm-1": 69, "symmetry": "Ag", "relative_intensity": null, "raman_active": true, "kinetic_energy": "Se 53%, Ca 23%, Sc 19%"}, {"frequency_cm-1": 79, "symmetry": "Bg", "relative_intensity": null, "raman_active": true, "kinetic_energy": "Se 61%, Sc 20%, Ca 18%"}, {"frequency_cm-1": 86, "symmetry": "Ag", "relative_intensity": null, "raman_active": true, "kinetic_energy": "Se 51%, Cu 28%, Ca 15%"}, {"frequency_cm-1": 87, "symmetry": "Bg", "relative_intensity": null, "raman_active": true, "kinetic_energy": "Se 62%, Cu 32%"}, {"frequency_cm-1": 98, "symmetry": "Bu (⊥ b)", "relative_intensity": 1, "raman_active": false, "kinetic_energy": "Cu 46%, Se 44%"}, {"frequency_cm-1": 110, "symmetry": "Ag", "relative_intensity": null, "raman_active": true, "kinetic_energy": "Se 50%, Ca 28%, Cu 15%"}, {"frequency_cm-1": 122, "symmetry": "Ag", "relative_intensity": null, "raman_active": true, "kinetic_energy": "Cu 78%, Se 19%", "motion": "stretches Cu–Se"}, {"frequency_cm-1": 123, "symmetry": "Bu (⊥ b)", "relative_intensity": 18, "raman_active": false, "kinetic_energy": "Ca 65%, Se 33%"}, {"frequency_cm-1": 131, "symmetry": "Ag", "relative_intensity": null, "raman_active": true, "kinetic_energy": "Se 65%, Cu 26%"}, {"frequency_cm-1": 134, "symmetry": "Au (∥ b)", "relative_intensity": 2, "raman_active": false, "kinetic_energy": "Se 76%, Cu 20%", "motion": "stretches Cu–Se"}, {"frequency_cm-1": 136, "symmetry": "Bg", "relative_intensity": null, "raman_active": true, "kinetic_energy": "Se 80%"}, {"frequency_cm-1": 136, "symmetry": "Au (∥ b)", "relative_intensity": 0, "raman_active": false, "kinetic_energy": "Se 80%"}, {"frequency_cm-1": 150, "symmetry": "Au (∥ b)", "relative_intensity": 0, "raman_active": false, "kinetic_energy": "Ca 64%, Sc 25%"}, {"frequency_cm-1": 151, "symmetry": "Bg", "relative_intensity": null, "raman_active": true, "kinetic_energy": "Ca 42%, Sc 22%, Se 20%"}, {"frequency_cm-1": 157, "symmetry": "Ag", "relative_intensity": null, "raman_active": true, "kinetic_energy": "Se 49%, Ca 41%"}, {"frequency_cm-1": 157, "symmetry": "Bu (⊥ b)", "relative_intensity": 17, "raman_active": false, "kinetic_energy": "Se 65%, Cu 29%", "motion": "stretches Cu–Se"}, {"frequency_cm-1": 163, "symmetry": "Bu (⊥ b)", "relative_intensity": 26, "raman_active": false, "kinetic_energy": "Se 51%, Cu 25%", "motion": "stretches Cu–Se"}, {"frequency_cm-1": 165, "symmetry": "Ag", "relative_intensity": null, "raman_active": true, "kinetic_energy": "Se 91%", "motion": "stretches Cu–Se"}, {"frequency_cm-1": 172, "symmetry": "Bu (⊥ b)", "relative_intensity": 32, "raman_active": false, "kinetic_energy": "Ca 54%, Se 42%"}, {"frequency_cm-1": 176, "symmetry": "Bg", "relative_intensity": null, "raman_active": true, "kinetic_energy": "Cu 42%, Se 37%, Sc 17%", "motion": "stretches Cu–Se"}, {"frequency_cm-1": 176, "symmetry": "Ag", "relative_intensity": null, "raman_active": true, "kinetic_energy": "Se 61%, Ca 27%"}, {"frequency_cm-1": 177, "symmetry": "Bu (⊥ b)", "relative_intensity": 9, "raman_active": false, "kinetic_energy": "Se 80%"}, {"frequency_cm-1": 183, "symmetry": "Ag", "relative_intensity": null, "raman_active": true, "kinetic_energy": "Se 53%, Ca 34%"}, {"frequency_cm-1": 186, "symmetry": "Bg", "relative_intensity": null, "raman_active": true, "kinetic_energy": "Se 41%, Sc 35%, Ca 20%"}, {"frequency_cm-1": 187, "symmetry": "Au (∥ b)", "relative_intensity": 100, "raman_active": false, "kinetic_energy": "Sc 53%, Se 31%, Ca 16%"}, {"frequency_cm-1": 194, "symmetry": "Bu (⊥ b)", "relative_intensity": 11, "raman_active": false, "kinetic_energy": "Se 69%, Cu 15%"}, {"frequency_cm-1": 196, "symmetry": "Ag", "relative_intensity": null, "raman_active": true, "kinetic_energy": "Se 77%, Cu 16%"}, {"frequency_cm-1": 212, "symmetry": "Bu (⊥ b)", "relative_intensity": 43, "raman_active": false, "kinetic_energy": "Sc 62%, Se 28%"}, {"frequency_cm-1": 228, "symmetry": "Ag", "relative_intensity": null, "raman_active": true, "kinetic_energy": "Sc 66%, Se 24%"}, {"frequency_cm-1": 267, "symmetry": "Ag", "relative_intensity": null, "raman_active": true, "kinetic_energy": "Sc 81%"}, {"frequency_cm-1": 273, "symmetry": "Bu (⊥ b)", "relative_intensity": 9, "raman_active": false, "kinetic_energy": "Sc 78%"}]}, "structure": {"cell": {"a": 7.959, "b": 3.889, "c": 8.827, "beta": 103.99}, "sites": [["Ca", "2e", 0.1953, 0.25, 0.2491], ["Cu", "2e", 0.0807, 0.25, 0.5837], ["Sc", "2e", 0.6757, 0.25, 0.1671], ["Se", "2e", 0.0969, 0.25, 0.8627], ["Se", "2e", 0.5664, 0.25, 0.8448], ["Se", "2e", 0.7554, 0.25, 0.4798]], "relaxed_in": "r²SCAN", "starting_structure": "a calculated one from the Alexandria database"}, "ground_state": {"method": "r²SCAN", "program": "dft", "energy_above_hull_meV_per_atom": 0, "magnetic_order": "none"}, "notes_on_the_results": {"notes": ["The Born charges, as means over directions and each element's atoms, are 2.88 for Ca, 0.47 for Cu, 3.75 for Sc and −2.36 for Se. A line's dipole needn't follow from the mean Born charges, since their principal values run from 2.42 to 3.54 for Ca, from 2.12 to 4.63 for Sc and from −3.05 to −1.33 for Se."]}, "run_times": {"this_property": ["r²SCAN DFPT Γ-point phonons, permittivity and Born charges with their ground state (12 atoms, 150 k-points, 520-point k-mesh for the density and further k-points of its own for the field's response): 8.4 min on 16 vCPUs (Intel Xeon)."]}}